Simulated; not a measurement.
{"formula": "Cs2RbTiCl6", "space_group": "C2/m", "property": "magnetic ground state among collinear orders", "method": {"name": "r²SCAN+U+rVV10 (U = 1.4 eV on Ti)", "program": "dft", "known_error": "On oxides and halides with a U in our tests, it told rightly whether a magnet has a net moment or is an antiferromagnet in 158 of 184, missed measured ordered moments by 0.3 μB on average, and gave an order to 10 of 11 that really have none. Its competing phases and elements may have used any of our builds. Put on one zero, their energies agreed within 0.13 meV per atom in nine of ten, but about one magnetic run in fifty ended in another state."}, "notes": ["The moments are spins alone, and a site's is that within a sphere whose radius is about 0.4 of its atom's shortest bond.", "The crystal's structure is within 0.1 Å of space group I4/m.", "In our tests on five chlorides and bromides, the gap in r²SCAN with a U was up to 1.5 eV too narrow.", "A U can give moments to a compound with one d electron that really has none, as it does the metal SrVO₃, and VO₂, whose ions really pair.", "With a U, an order of the d orbitals can distort a crystal far more than it really does."], "caution": "Some of these results are doubtful; see the notes after them.", "values": {"magnetic_order": "ferromagnetic", "kind_of_order_is_decided_in_this_method": false, "net_moment_μB_per_formula_unit": 1.0, "magnetisation_T": 0.036, "site_moments_μB": {"Ti": 0.83}, "list_of_orders": [{"order": "spins opposed in all of the Ti–Ti pairs at 7.60 Å, all at 7.65 Å and all at 7.75 Å", "energy_meV_per_magnetic_atom": -0.1}, {"order": "spins opposed in all of the Ti–Ti pairs at 7.60 Å, none at 7.65 Å and half at 7.75 Å", "energy_meV_per_magnetic_atom": 0.0}, {"order": "spins opposed in none of the Ti–Ti pairs at 7.60 Å, all at 7.65 Å and half at 7.75 Å", "energy_meV_per_magnetic_atom": 0.0}, {"order": "spins opposed in none of the Ti–Ti pairs at 7.60 Å, none at 7.65 Å and all at 7.75 Å", "energy_meV_per_magnetic_atom": 0.0}, {"order": "parallel spins", "energy_meV_per_magnetic_atom": 0}]}, "structure": {"cell": {"a": 10.766, "b": 11.156, "c": 7.595, "beta": 134.75}, "sites": [["Cs", "4g", 0, 0.2506, 0], ["Rb", "2c", 0, 0, 0.5], ["Ti", "2d", 0, 0.5, 0.5], ["Cl", "4h", 0, 0.2789, 0.5], ["Cl", "4i", 0.2295, 0, 0.3956], ["Cl", "4i", 0.3311, 0, 0.0611]], "relaxed_in": "r²SCAN+U+rVV10 (U = 1.4 eV on Ti)", "starting_structure": "a calculated one from the Alexandria database"}, "ground_state": {"method": "r²SCAN+U+rVV10", "program": "dft", "energy_above_hull_meV_per_atom": 8}, "notes_on_the_results": {"notes": ["By their coarse meshes of k-points, the list's energies can be several meV off.", "The crystal's relaxation moved far from the starting structure.", "The crystal's relaxation began in space group Fm-3m with 10 atoms in the primitive cell, and didn't keep that symmetry.", "The magnetic order is undecided, since the lowest states are too close to rank with confidence. One of them has opposed spins and no net moment, and the values are for another. The spins lie 7.6 Å or more apart and hardly couple, so they would be paramagnetic at all but the lowest temperatures.", "No state is clearly lower than this one, of those found from seven collinear starts. The list's distances and energies, per Ti, are from rougher runs with fewer k-points, on the structure relaxed from parallel spins. With the full k-points, and relaxed only where that promised a gain, the best other state lies 0.1 meV per Ti lower. That is so slight that parallel spins are shown by convention. The gap depends on the order: in r²SCAN+U+rVV10 and on the same k-points, another state, with opposed spins and no net moment, has a gap that is 0.13 eV wider. The list leaves out further states, from 0.0 up.", "The electrons with a U may settle in several states, and this is the lowest that a search found in this cell. The orbitals with a U have less symmetry than the starting structure, and the atoms were free to follow. A run that starts from free atoms' orbitals, with high parallel spins, ends instead in a metal. That lies 61 meV per atom above the lowest state that a search of the orbitals finds, with both on a starting guess that a learned potential had relaxed and DFT hadn't."]}}